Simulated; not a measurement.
{"subject": "Diffusion of one Hf adatom at an A step (with a square microfacet) of Pd(111)", "series": ["Adatoms at an A step (with a square microfacet) of Pd(111), in which the adatom changes", "Hf adatoms at an A step (with a square microfacet) of metals' close-packed faces, in which the substrate's metal changes"], "substrate": "The cell has Pd₈₀ and one adatom, in 10.96 × 11.30 Å at 90°, and is 24.4 Å high. It was cut from the fcc crystal (a = 3.875 Å in PBEsol), with close-packed rows along x, and its lowest 40 atoms are held. The slab is the vicinal (3 2 2) face, whose straight steps have no kinks and lie only four or five rows apart. The clean slab was relaxed in each semilocal method, also from one random shake, which found nothing lower by over 0.02 eV. No other reconstruction was tried, whatever the real face does.", "method": {"PBEsol": "Plane-wave PAW in the DFT code, with a cutoff of 420 eV (the middle of a smooth one), 3 × 3 k-points centred on Γ, Gaussian smearing of 0.15 eV extrapolated to zero, and a dipole correction. Sites and saddles were run without spin, unless a test of each found a lower magnetic state. Each site and saddle is converged to 0.03 eV/Å on DFT's own forces, and each saddle's DFT curvature along its path is negative or nearly zero, unless a doubt says otherwise. Forces had an SCF tolerance of 1e-6 eV an atom, which is looser than the default. Each energy had the default, and the program's search for lower electronic states. In a magnetic slab that search keeps the order of the slab's moments.", "r²SCAN+rVV10": "Converged in the same way at its own lattice constant (+0.4%), with a cutoff of 450 eV. PBEsol's points didn't give its barriers, so it had a search of its own, from those paths.", "RPBE": "Converged in the same way at its own lattice constant (+2.7%), with a cutoff of 420 eV. PBEsol's points didn't give its barriers, so it had a search of its own, from those paths.", "search": "The learned potential PET-MAD-S v1.6.0 and then PET-OMAD-S v1.0.0, corrected to this case's 35 PBEsol points, proposed the structures. From 19 unlike places it found 4 sites and traced 4 paths between sites, and 1 exchange with one surface atom, of which DFT followed the lowest if it came within about 0.6 eV of the hops. Every energy here is DFT's, but which sites a saddle joins, and the stability of each point in other directions, rest on that corrected potential.", "left_out": "The energies have no zero-point or thermal part, and no spin–orbit coupling. The cell is neutral, and the surface has no defects but those named."}, "known_errors": ["Against 5 measured barriers along steps, r²SCAN+rVV10's median error is 35% (0.27 eV), and against 10 measured Ehrlich–Schwoebel barriers it is 0.15 eV (120% of their mean size), with 0.68 eV the worst. PBEsol's are 39% and 136%, and RPBE's 30% and 98%. Always guessing the median measured value would err by 18% and 0.05 eV (44%), so both miss our marks. It was noticed afterwards that one measured descent probably counts from a trap at the step's brink. Counted so, r²SCAN+rVV10's median error falls to 0.10 eV (85%), which still misses. Real steps have kinks, at which descent can be easier. On flat faces, mostly of metals, r²SCAN+rVV10's barriers have a median error of 26% against 87 measurements, which misses our mark of 20%.", "Against 26 measured adsorption energies of metal atoms, nearly all on metals, r²SCAN+rVV10's median error is 26% (0.53 eV; always guessing the measured median gives 15%), and it binds too strongly in 21. That misses our mark of 10%.", "A harder search from other starts, begun on another potential, was made for 7 random cases of this sort (1 slower one had not ended, and may do worse). It changed none of 27 barriers by over 0.03 eV, and 1 more had a value in only one of the searches. Rearranged structures are only met by chance, and it met one over 0.1 eV below the usual search's lowest in none of those cases.", "In 4 random cases at steps, one more layer with a finer k-mesh and more vacuum changed barriers by a mean of 0.02 eV (4% of their mean size) and at most 0.05 eV, and adsorption energies by a mean of 0.01 eV (1% or less of their mean size) and at most 0.01 eV. It changed one case's Ehrlich–Schwoebel barriers by more, from +0.09 to -0.06 eV by a hop, and from -0.07 to -0.16 by exchange. Wider terraces weren't tried. "], "meanings": "An adsorption energy is from the clean slab and the free atom, and is negative where the atom binds. The terrace's hop runs along the step, between the first and second rows behind the edge's own. A barrier for descending counts from the lowest site at the brink, or from the terrace's if the brink has none. An Ehrlich–Schwoebel barrier is the descent's saddle less that of the terrace's hop. In an exchange the adatom takes the place of an atom of the edge, and pushes it out to the step's foot. Exchange on the terrace and along the foot isn't covered, though on some (100) faces it is the terrace's easier move.", "doubts": ["Some of these results are doubtful; see the notes after them."], "energies_eV": {"barrier for hopping on the terrace": {"PBEsol": 0.091, "r²SCAN+rVV10": 0.062, "RPBE": 0.07}, "barrier for hopping along the step's foot": {"PBEsol": 0.633, "r²SCAN+rVV10": 0.618, "RPBE": 0.604}, "barrier for descending by a hop": {"PBEsol": 1.36, "r²SCAN+rVV10": 1.454, "RPBE": 1.299}, "Ehrlich–Schwoebel barrier, by a hop": {"PBEsol": 1.269, "r²SCAN+rVV10": 1.391, "RPBE": 1.228}, "barrier for descending by exchange": {"PBEsol": 0.224, "r²SCAN+rVV10": 0.236, "RPBE": 0.185}, "Ehrlich–Schwoebel barrier, by exchange": {"PBEsol": 0.133, "r²SCAN+rVV10": 0.174, "RPBE": 0.114}, "energy at the step's foot, from the terrace": {"PBEsol": -1.44, "r²SCAN+rVV10": -1.484, "RPBE": -1.3}, "adsorption energy at the step's foot": {"PBEsol": -9.574, "r²SCAN+rVV10": -9.11, "RPBE": -8.044}, "adsorption energy in the rearranged structure": {"PBEsol": -10.095}}, "agreement_between_methods": ["The barrier for hopping along the step's foot spans 0.029 eV among these 3 methods, or 5% of their mean size.", "The adsorption energy at the step's foot spans 1.530 eV among these 3 methods, or 17% of their mean size.", "Of descent by a hop and descent by exchange, descent by exchange is lower in PBEsol, r²SCAN+rVV10 and RPBE.", "They agree on the sign of each energy that more than one of them gives."], "rates_per_second": {"about": "At 25, 100, 250 and 400 °C, for crossing one copy of that saddle from the site that its barrier counts from, by transition-state theory with no tunnelling or recrossing. Every method takes PBEsol's prefactors, which treat the adatom alone, on a held slab, as a quantum harmonic oscillator. The prefactors haven't been checked against measurements, and an error of 0.1 eV in a barrier changes a rate 49-fold at 25 °C and 5.6-fold at 400 °C.", "hopping on the terrace": {"prefactor": "2.3e12, 2.3e12, 2.3e12, 2.3e12 (from vibrations of 2.6, 2.8 and 5.1 THz at the site, and 3.3 and 5.0 THz across the saddle)", "note": "The barrier is under 3 kT from 25 °C in r²SCAN+rVV10 and RPBE, and from 100 °C in PBEsol. The motion is then no longer by separate hops, and the rate is only a scale.", "PBEsol": "6.7e10, 1.4e11, 3.1e11, 4.8e11", "r²SCAN+rVV10": "2.1e11, 3.4e11, 5.8e11, 7.9e11", "RPBE": "1.5e11, 2.6e11, 4.9e11, 6.9e11", "fastest_over_slowest": "3.1, 2.5, 1.9, 1.6"}, "hopping along the step's foot": {"prefactor": "2.7e12, 2.7e12, 2.7e12, 2.7e12 (from vibrations of 2.8, 3.0 and 4.3 THz at the site, and 2.8 and 4.7 THz across the saddle)", "PBEsol": "5.4e1, 7.6e3, 2.2e6, 4.9e7", "r²SCAN+rVV10": "9.7e1, 1.2e4, 3.0e6, 6.4e7", "RPBE": "1.7e2, 1.9e4, 4.1e6, 8.1e7", "fastest_over_slowest": "3.1, 2.5, 1.9, 1.6"}, "descending by a hop": {"prefactor": "1.9e12, 1.9e12, 1.9e12, 1.9e12 (from vibrations of 2.6, 2.8 and 5.1 THz at the site, and 4.1 and 4.8 THz across the saddle)", "PBEsol": "2.0e-11, 8.3e-7, 1.5e-1, 1.3e2", "r²SCAN+rVV10": "5.1e-13, 4.4e-8, 1.9e-2, 2.5e1", "RPBE": "2.1e-10, 5.5e-6, 5.9e-1, 3.6e2", "fastest_over_slowest": "4.2e2, 1.2e2, 31, 14"}, "descending by exchange": {"prefactor": "2.3e12, 2.3e12, 2.3e12, 2.3e12 (assumed to be that for hopping on the terrace, so these rates may be tenfold off or more)", "PBEsol": "3.8e8, 2.2e9, 1.6e10, 4.9e10", "r²SCAN+rVV10": "2.4e8, 1.5e9, 1.2e10, 3.9e10", "RPBE": "1.7e9, 7.3e9, 3.8e10, 9.5e10", "fastest_over_slowest": "7.3, 4.9, 3.1, 2.4"}}, "sites_and_saddles_in_PBEsol": {"terrace site": {"nearest_neighbours_A": "1 Pd at 2.37, 2 Pd at 2.38", "distance_beyond_the_edge's_row_A": -3.1, "height_over_the_edge's_row_A": 1.79, "most_displaced_atom_of_the_slab": "Pd, by 0.15 Å", "adatom's_Bader_charge_e": 1.34, "adatom's_Hirshfeld_moment_muB": 0.0, "change_in_the_work_function_eV": -0.92, "atoms_around_the_adatom_A": "Hf 0.00 0.00 0.00; Pd 0.00 1.29 -1.99; Pd 1.45 -1.19 -1.46; Pd -1.46 -1.19 -1.46; Pd 2.74 1.18 -1.91; Pd -2.74 1.18 -1.91; Pd 0.00 -3.45 -1.10; Pd 0.00 -0.83 -3.83"}, "saddle on the terrace": {"energy_over_the_terrace_site_eV": 0.091, "nearest_neighbours_A": "2 Pd at 2.35, 1 Pd at 2.47", "distance_beyond_the_edge's_row_A": -3.67, "height_over_the_edge's_row_A": 1.77, "most_displaced_atom_of_the_slab": "Pd, by 0.25 Å", "adatom's_Bader_charge_e": 1.36, "adatom's_Hirshfeld_moment_muB": 0.0, "change_in_the_work_function_eV": -0.87, "adatom's_rough_share_of_the_motion_along_the_path": 0.61, "atoms_around_the_adatom_A": "Hf 0.00 0.00 0.00; Pd -0.38 -1.88 -1.35; Pd 1.19 0.75 -1.88; Pd -1.68 0.63 -1.70; Pd 2.36 -1.62 -1.27; Pd -0.29 2.95 -2.26; Pd -3.08 -1.70 -1.36; Pd 1.05 -1.38 -3.69"}, "saddle of the descent by a hop": {"energy_over_the_terrace_site_eV": 1.36, "nearest_neighbours_A": "2 Pd at 2.28", "distance_beyond_the_edge's_row_A": 0.85, "height_over_the_edge's_row_A": 1.44, "most_displaced_atom_of_the_slab": "Pd, by 0.22 Å", "adatom's_Bader_charge_e": 1.17, "adatom's_Hirshfeld_moment_muB": 0.0, "change_in_the_work_function_eV": -0.91, "adatom's_rough_share_of_the_motion_along_the_path": 0.9, "atoms_around_the_adatom_A": "Hf 0.00 0.00 0.00; Pd -1.58 0.51 -1.55; Pd 1.59 0.51 -1.55; Pd 0.00 2.74 -1.85; Pd -1.37 -1.59 -3.22; Pd 0.00 0.73 -3.78; Pd 1.37 -1.59 -3.22"}, "saddle of the descent by exchange": {"energy_over_the_terrace_site_eV": 0.224, "nearest_neighbours_A": "2 Pd at 2.34, 1 Pd at 2.48", "distance_beyond_the_edge's_row_A": -1.89, "height_over_the_edge's_row_A": 1.78, "most_displaced_atom_of_the_slab": "Pd, by 0.19 Å", "adatom's_Bader_charge_e": 1.33, "adatom's_Hirshfeld_moment_muB": 0.0, "change_in_the_work_function_eV": -0.91, "adatom's_rough_share_of_the_motion_along_the_path": 0.7, "atoms_around_the_adatom_A": "Hf 0.00 0.00 0.00; Pd 1.53 0.08 -1.77; Pd -1.53 0.08 -1.77; Pd 0.00 -2.18 -1.18; Pd 0.00 2.33 -2.06; Pd 2.78 -2.25 -1.32; Pd -2.78 -2.25 -1.32; Pd 0.00 0.35 -4.06"}, "site at the step's foot": {"energy_over_the_terrace_site_eV": -1.44, "nearest_neighbours_A": "2 Pd at 2.48, 2 Pd at 2.56, 1 Pd at 2.60", "distance_beyond_the_edge's_row_A": 2.27, "height_over_the_edge's_row_A": -0.15, "most_displaced_atom_of_the_slab": "Pd, by 0.15 Å", "adatom's_Bader_charge_e": 1.52, "adatom's_Hirshfeld_moment_muB": 0.0, "change_in_the_work_function_eV": -0.46, "atoms_around_the_adatom_A": "Hf 0.00 0.00 0.00; Pd -1.44 0.12 -2.01; Pd 1.45 0.12 -2.01; Pd 1.39 2.15 -0.19; Pd -1.39 2.15 -0.19; Pd 0.00 -2.17 -1.44; Pd 0.00 2.46 -2.53; Pd -2.75 -2.20 -1.54; Pd 2.75 -2.20 -1.54"}, "saddle along the step's foot": {"energy_over_the_terrace_site_eV": -0.807, "nearest_neighbours_A": "1 Pd at 2.36, 2 Pd at 2.54, 1 Pd at 2.58", "distance_beyond_the_edge's_row_A": 2.84, "height_over_the_edge's_row_A": -0.28, "most_displaced_atom_of_the_slab": "Pd, by 0.29 Å", "adatom's_Bader_charge_e": 1.49, "adatom's_Hirshfeld_moment_muB": 0.0, "change_in_the_work_function_eV": -0.48, "adatom's_rough_share_of_the_motion_along_the_path": 0.82, "atoms_around_the_adatom_A": "Hf 0.00 0.00 0.00; Pd 0.00 0.78 -2.23; Pd -1.38 -1.60 -1.41; Pd 1.38 -1.60 -1.41; Pd 0.00 2.58 -0.19; Pd -2.74 0.69 -1.90; Pd 2.74 0.69 -1.90; Pd -2.74 2.76 -0.24; Pd 2.74 2.76 -0.24; Pd 0.00 -3.94 -1.07; Pd 0.00 -1.28 -3.92"}, "rearranged structure": {"energy_over_the_terrace_site_eV": -1.961, "nearest_neighbours_A": "2 Pd at 2.60, 1 Pd at 2.63, 1 Pd at 2.65, 2 Pd at 2.72, 2 Pd at 2.75", "distance_beyond_the_edge's_row_A": 0.09, "height_over_the_edge's_row_A": -0.04, "most_displaced_atom_of_the_slab": "Pd, by 2.68 Å, with its neighbours 1 Hf at 2.60, 1 Pd at 2.64, 1 Pd at 2.66, 1 Pd at 2.70 Å", "adatom's_Bader_charge_e": 1.64, "adatom's_Hirshfeld_moment_muB": 0.0, "change_in_the_work_function_eV": -0.28, "atoms_around_the_adatom_A": "Hf 0.00 0.00 0.00; Pd 1.31 -2.19 0.54; Pd 1.36 0.31 -2.20; Pd -1.39 0.32 -2.21; Pd -0.07 -2.03 -1.71; Pd 1.34 2.34 -0.31; Pd -2.72 0.06 0.09; Pd -1.36 2.36 -0.33; Pd 2.75 0.06 0.10; Pd -0.01 2.66 -2.69; Pd -2.77 -2.02 -1.62; Pd 2.77 -2.02 -1.69"}}, "clean_surface": {"work_function_eV": {"PBEsol": 5.22, "r²SCAN+rVV10": 5.1, "RPBE": 4.89}, "largest_Hirshfeld_moment_of_an_atom_muB": {"PBEsol": 0.0, "r²SCAN+rVV10": 0.48, "RPBE": 0.37}}, "free_atom": {"moment_muB": {"PBEsol": 2.0, "r²SCAN+rVV10": 2.0, "RPBE": 2.0}}, "notes_on_the_results": {"doubts": ["The search met a structure in which the atom has gone beneath the surface, or displaced or reacted with its atoms, and which is 0.52 eV lower in PBEsol, 0.58 eV lower in r²SCAN+rVV10 and 0.68 eV lower in RPBE. So any barriers are those of a metastable adatom. In PBEsol that structure is the exchange's end.", "For the rearranged structure, the program warned in r²SCAN+rVV10 that it couldn't confirm the electronic state as the lowest.", "The clean slab is magnetic in r²SCAN+rVV10 (up to 0.48 μB on an atom) and RPBE (up to 0.37 μB on an atom), but not in PBEsol. That magnetism may be an error of the functional, which its values then carry."]}, "run_times": ["r²SCAN+rVV10 relaxation of a bulk metal in the DFT code (1 atoms): 9 s on 8 vCPUs (AMD EPYC).", "r²SCAN+rVV10 relaxation of a clean slab (80 atoms): 2,208 s on 16 vCPUs (AMD EPYC).", "PBEsol relaxation of a bulk metal in the DFT code (1 atoms): 7 s on 8 vCPUs (AMD EPYC).", "PBEsol relaxation of a clean slab, 2 runs (80 atoms): 190 to 697 s each on 16 vCPUs (Intel Xeon).", "search for sites and paths on the learned potential PET-MAD-S v1.6.0 (81 atoms): 476 s on 8 vCPUs (AMD EPYC).", "PBEsol single points that steer the search in the DFT code, 6 runs (81 atoms): 11 to 21 s each on one H100.", "search for sites and paths on the learned potential PET-OMAD-S v1.0.0, corrected to the DFT points so far, 7 runs (81 atoms): 116 to 341 s each on 8 vCPUs (AMD EPYC, Intel Xeon).", "PBEsol points that settle a minimum, and its search for lower states, in the DFT code, 4 runs (81 atoms): 31 to 42 s each on one H100.", "PBEsol points that settle a saddle, and its search for lower states, in the DFT code, 4 runs (81 atoms): 38 to 78 s each on one H100.", "PBEsol single point of a clean slab, with the search for lower states, in the DFT code (80 atoms): 1,566 s on 16 vCPUs (Intel Xeon).", "PBEsol states of a free atom in the DFT code (1 atoms): 22 s on 8 vCPUs (AMD EPYC).", "PBEsol single points for the adatom's vibrations in the DFT code, 5 runs (81 atoms): 20 to 52 s each on one H100.", "r²SCAN+rVV10 single point of a clean slab, with the search for lower states, in the DFT code (80 atoms): 817 s on 16 vCPUs (Intel Xeon 6975P-C).", "r²SCAN+rVV10 states of a free atom in the DFT code (1 atoms): 61 s on 8 vCPUs (AMD EPYC).", "r²SCAN+rVV10 points that settle a minimum, and its search for lower states, in the DFT code, 3 runs (81 atoms): 41 to 51 s each on one H100.", "r²SCAN+rVV10 points that settle a saddle, and its search for lower states, in the DFT code, 6 runs (81 atoms): 48 to 104 s each on one H100.", "r²SCAN+rVV10 single points that steer the search in the DFT code, 3 runs (81 atoms): 27 to 36 s each on one H100.", "RPBE relaxation of a bulk metal in the DFT code (1 atoms): 12 s on 8 vCPUs (AMD EPYC).", "RPBE relaxation of a clean slab, 2 runs (80 atoms): 157 to 721 s each on 16 vCPUs (AMD EPYC 9755).", "RPBE single point of a clean slab, with the search for lower states, in the DFT code (80 atoms): 716 s on 16 vCPUs (AMD EPYC 9755).", "RPBE states of a free atom in the DFT code (1 atoms): 27 s on 8 vCPUs (AMD EPYC).", "RPBE points that settle a minimum, and its search for lower states, in the DFT code, 5 runs (81 atoms): 48 to 66 s each on one H100.", "RPBE points that settle a saddle, and its search for lower states, in the DFT code, 6 runs (81 atoms): 44 to 62 s each on one H100.", "search for sites and paths on the learned potential PET-OMat-S v1.0.0, corrected to the DFT points so far, 4 runs (81 atoms): 200 to 325 s each on 8 vCPUs (AMD EPYC, Intel Xeon).", "RPBE single points that steer the search in the DFT code, 4 runs (81 atoms): 19 to 28 s each on one H100."]}